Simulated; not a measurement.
{"formula": "BaCu2Ge", "space_group": "Pmmn", "property": "relaxed structure and formation energy", "method": {"name": "r²SCAN", "program": "dft", "known_error": "On alloys and other crystals with few anions or none in our tests, it missed measured formation enthalpies by 0.05 eV per atom and volumes by 1.5% on average. Its competing phases and elements may have used any of our builds. Put on one zero, their energies agreed within 0.13 meV per atom in nine of ten, but about one magnetic run in fifty ended in another state."}, "notes": ["A learned potential took the relaxation's first steps, and DFT finished it. No distortion of lower symmetry was looked for, except any that an order of spins or orbitals brings, so the crystal may be unstable against one.", "The hull is built from a list of measured and predicted phases of these elements, in the same method. Most of those were relaxed by a learned potential and then loosely by DFT, which in a few left the potential's cell as it was.", "In our tests the cohesive energies of 22 transition metals missed by 0.4 eV per atom on average, and a compound carries its elements' errors in proportion.", "The states at the Fermi level are averaged over about 0.1 eV.", "The formation energy is relative to bcc Ba, fcc Cu and diamond Ge.", "Our list of phases has no other structure of this formula, so none was compared."], "values": {"formation_energy_eV_per_atom": -0.3, "energy_above_hull_meV_per_atom": 60, "cohesive_energy_eV_per_atom": 3.73, "band_gap_eV": 0.0, "states_at_fermi_level_per_eV_per_atom": 0.25, "unenhanced_sommerfeld_coefficient_mJ_per_K2_per_mol_of_atoms": 0.58, "density_g_per_cm3": 6.42, "volume_Å3_per_atom": 21.78, "magnetic_order": "none", "dimensions_of_bonding": 3, "is_polar": false, "nearest_neighbours_Å": {"Cu–Cu": 2.45, "Cu–Ge": 2.54, "Ba–Cu": 3.13}, "neighbours": {"Ba": "8 Cu (2 at 3.13, 2 at 3.51 and 4 at 3.56 Å) and 4 Ge (2 at 3.43 and 2 at 3.61 Å) [2 more Ge at 4.05 Å]", "Cu": "3 Cu (2 at 2.45 and 1 at 2.53 Å), 3 Ge at 2.54 Å and 4 Ba (1 at 3.13, 1 at 3.51 and 2 at 3.56 Å)", "Ge": "6 Cu at 2.54 Å and 4 Ba (2 at 3.43 and 2 at 3.61 Å) [2 more Ba at 4.05 Å]"}, "lowest_mixture_of_other_formulas": [{"formula": "BaGe", "space_group": "Cmcm", "share_of_atoms": 0.5, "formation_energy_eV_per_atom": -0.719, "structure_is_from": "the Materials Project"}, {"formula": "Cu", "share_of_atoms": 0.5}], "energy_above_that_mixture_meV_per_atom": 60}, "structure": {"origin_choice": 2, "cell": {"a": 4.26, "b": 6.664, "c": 6.137}, "sites": [["Ba", "2a", 0.25, 0.25, 0.1061], ["Cu", "4e", 0.25, 0.0599, 0.5732], ["Ge", "2b", 0.25, 0.75, 0.3329]], "relaxed_in": "r²SCAN", "before_relaxation": {"source": "a calculated one from the Alexandria database", "space_group": "Pmmn", "origin_choice": 2, "cell": {"a": 4.316, "b": 6.692, "c": 6.193}, "sites": [["Ba", "2a", 0.25, 0.25, 0.1072], ["Cu", "4e", 0.25, 0.0571, 0.577], ["Ge", "2b", 0.25, 0.75, 0.3285]]}}, "notes_on_the_results": {"notes": ["The relaxed crystal is itself among the listed phases, one from Alexandria.", "No lower state came from starting with parallel spins.", "Its electrons could fill whole bands, but these overlap the next by at least 0.91 eV."]}, "run_times": {"relaxation_and_ground_state": ["The learned potential PET-MAD, first guess at the structure, which DFT may not use (8 atoms): 14 s on 4 vCPUs (AMD EPYC).", "r²SCAN single point, 5 runs (8 atoms): from 10 s to 33 s (both of those: 200 k-points, spin-polarised, light settings) on 4 vCPUs, summing to 83 s.", "r²SCAN relaxation (8 atoms, 224 k-points, 6 steps): 9 s on 16 vCPUs (AMD EPYC).", "r²SCAN relaxation (8 atoms, 480 k-points, 4 steps): 58 s on 4 vCPUs (Intel Xeon Platinum 8259CL).", "r²SCAN single point with band energies (8 atoms, 240 k-points, bands at 240 k-points): 29 s on 4 vCPUs (Intel Xeon 6975P-C).", "Together these used 15 vCPU-minutes."]}}